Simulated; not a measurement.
{"formula": "Rb2Te3", "space_group": "Pnma", "property": "doping limits", "method": {"name": "r²SCAN+rVV10 supercells of the charged native defects, at one k-point, corrected for their size, and set against HSE06's band edges", "program": "VASP 6.6.1, with our DFT code for the band edges and the permittivity, and pydefect 0.10.1 for the correction", "known_error": "Where two crystals' limits differed by 0.75 eV or more, the one with the lower value had reached the higher measured carrier density in 26 of 26 p-type pairs, mostly against three oxides, and 36 of 47 n-type ones, and in wide gaps the limits can be too hopeful by 0.7 eV or more."}, "notes": ["The limits are from vacancies of Rb and Te; the vacancy of a whole Te₃ group; interstitial Rb and Te; the antisites Rb on Te and Te on Rb. Net charges are in brackets, with any spin. The elements' usual charges are no guide here, so each is taken with its electrons paired at growing charges of both signs, up to one that is too great for it, and beyond 4 only as far as its ions' full charges lead. One that involves only Rb keeps its usual charge, though. Unpaired electrons are tried where one of those states has a level for them. A listed state needn't be the defect's stable one anywhere in the gap, and at a high charge may include carriers that the host traps beside it. A defect that rebuilds its bonds in a way that wasn't calculated may cost less, which would make a limit too hopeful. No group was calculated as an interstitial. The supercell has 60 atoms, and its images lie 10.6 Å apart. There, at one mean-value k-point, away from Γ, VASP relaxed 94 defect structures with PBEsol, and then, with r²SCAN+rVV10, each defect's best at each charge that it held. A relaxation stops, often at its first step in the second functional, once it is predicted to gain under 4 meV more in the first or 8 meV in the second, and that gain is counted. One that runs out of steps may have up to 50 meV left. The size correction (after Kumagai and Oba) uses a static permittivity of 5.3 to 17.6 by axis.", "A limit is the Fermi level at which the first of these native defects costs nothing, and says nothing of whether a dopant dissolves or is shallow.", "The remaining notes are on the crystal's structure and ground state.", "Without spin–orbit coupling, a narrow gap in r²SCAN+rVV10 of a compound of Sb, Te, Hg or Tl can be too wide as well as too narrow."], "structure": {"cell": {"a": 16.203, "b": 10.618, "c": 4.646}, "sites": [["Rb", "8d", 0.1234, 0.0314, 0.2188], ["Te", "4c", 0.0139, 0.25, 0.7024], ["Te", "4c", 0.2413, 0.25, 0.7822], ["Te", "4c", 0.376, 0.25, 0.1744]], "relaxed_in": "r²SCAN+rVV10", "starting_structure": "a measured one from the Crystallography Open Database"}, "values": {"host_band_gap_eV": 1.39, "p_type_limit_above_valence_band_eV": -0.47, "n_type_limit_below_conduction_band_eV": null, "growth_for_these_limits": "the best for each doping"}, "ground_state": {"method": "r²SCAN+rVV10", "program": "our DFT code", "energy_above_hull_meV_per_atom": 0, "magnetic_order": "none"}, "notes_on_the_results": {"notes": ["Aligned by the mean electrostatic potential, HSE06's valence-band top lies 0.29 eV below r²SCAN+rVV10's, and its conduction-band bottom 0.18 eV above r²SCAN+rVV10's, whose gap is 0.92 eV with the supercell's settings. These values leave out spin–orbit coupling, which hardly changes the ground state's gap. The chemical potentials are bounded by the crystal's competing phases, calculated in our DFT code with r²SCAN+rVV10 at 0 K. Any lower form of its own formula is ignored.", "p-type limit: −0.47 eV, counted from the valence-band top into the gap, and so inside the band. Only with the Fermi level there would the Te vacancy (2+) and interstitial Te (2+) cost nothing. This is in the growth that favours p-type doping most, with chemical potentials, counted from the elements at 0 K, of −2.08 eV for Rb and −0.07 eV for Te.", "In that growth, with the Fermi level at the valence-band top, the formation energies, in the order in which the donors would pin it, are 0.94 eV for the Te vacancy (2+), 0.94 eV for interstitial Te (2+), 1.57 eV for the Te₃ vacancy (2+), 0.89 eV for the Te vacancy (+, spin 1/2), 0.89 eV for interstitial Te (+, spin 1/2), 1.23 eV for interstitial Rb (+), 1.45 eV for Te on Rb (+), 1.77 eV for Rb on Te (+) and 2.22 eV for the Te₃ vacancy (+, spin 1/2). Where a defect costs more at a greater charge, by these energies it never takes that charge with the Fermi level in the gap. Around the Te vacancy (2+), its nearest Te (at first 2.84 Å away) moves about 0.45 Å outwards.", "n-type limit: not settled, since the atoms didn't settle around interstitial Te (2−) and the whole cell rearranged around one form of interstitial Te (4−), Rb on Te (3−) and Te on Rb (3−), which might pin first. The structures that did settle put it at 0.03 eV or more, counted from the conduction-band bottom into the gap. With the Fermi level at that value, the Rb vacancy (−) and the Te vacancy (2−) cost nothing. This is with chemical potentials, counted from the elements at 0 K, of −2.00 eV for Rb and −0.12 eV for Te.", "In that growth, with the Fermi level at the conduction-band bottom, the formation energies, in the order in which the acceptors would pin it, are −0.03 eV for the Rb vacancy (−), −0.06 eV for the Te vacancy (2−), 0.07 eV for the Te vacancy (4−), 0.28 eV for Te on Rb (−), 1.41 eV for interstitial Te (4−), 1.37 eV for interstitial Te (3−, spin 1/2), 0.53 eV for the Te vacancy (−, spin 1/2) and 0.75 eV for Rb on Te (−). Where a defect costs more at a greater charge, by these energies it never takes that charge with the Fermi level in the gap. For the Te₃ vacancy (2−) and the Te₃ vacancy (4−) there is only a rough estimate from PBEsol, by which each would pin the Fermi level later. Around the Rb vacancy (−), its 8 nearest Te (at first 3.63 to 3.99 Å away) move about 0.05 Å outwards.", "The Te vacancy (4+), the Te vacancy (3+), the Te₃ vacancy (4+), the Te₃ vacancy (3+), interstitial Te (4+), interstitial Te (3+), Rb on Te (3+), Rb on Te (2+), Te on Rb (3+) and Te on Rb (2+) are left out, since each doesn't hold that charge here, and takes electrons from the valence band or from distant atoms. Rb on Te (2−) is left out, since it doesn't hold that charge here, and gives electrons to the conduction band or to distant atoms. Whether a defect holds a charge was tested only in PBEsol or r²SCAN, so a state that is left out might be held with the Fermi level between r²SCAN's band edge and HSE06's. The p-type limit lies beyond r²SCAN's own band edge, so such a state could pin the Fermi level sooner. A hole or an electron in a wide orbital that is made of a band's own states is taken to move with that band's edge from r²SCAN to HSE06. The formation energies above include that change, which is 0.58 eV for Te on Rb (+)."]}, "run_times": {"this_property": ["Our DFT code, r²SCAN single point, 2 runs (20 atoms): 14 s (16 k-points) and 23 s (48 k-points) on 4 vCPUs.", "Our DFT code, r²SCAN single point with band energies, 4 runs (20 atoms, 36 k-points): from 42 s (bands at 4 k-points) to 93 s (bands at 19 k-points) on 4 vCPUs, summing to 5.1 min.", "Our DFT code, HSE06 single point with band energies (20 atoms, 10 k-points, bands at 4 k-points): 2.5 min on 32 vCPUs (Intel Xeon).", "Our DFT code, r²SCAN single point with band energies (20 atoms, 30 k-points, bands at 4 k-points): 60 s on 4 vCPUs (Intel Xeon).", "Our DFT code, r²SCAN DFPT Γ-point phonons, permittivity and Born charges with their ground state (20 atoms, 36 k-points, 108-point k-mesh for the density and further k-points of its own for the field's response): 11 min on 16 vCPUs (Intel Xeon).", "pydefect, finite-size charge corrections, 112 runs: 2 to 4 s each on 4 vCPUs (AMD EPYC), summing to 5.2 min.", "Its runs, timed or not, include those on the perfect crystal, and any on an element, but not those behind its hull of competing phases."]}}